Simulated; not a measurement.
{"formula": "Cu2MgF8", "space_group": "P2_1/c", "property": "refractive index and optical absorption", "method": {"name": "r²SCAN by independent particles, moved to HSE06's gap, without excitons, local fields, phonons or spin–orbit coupling", "program": "dft"}, "notes": ["The onsets share the error of HSE06's gap. In our one test on a compound with trivalent Cu, Ag or Au, the mixed-valent AgO, HSE06's gap was a few tenths of an eV narrower than the measured one, though it often overstates other metals' gaps between d levels.", "Coordinates of k are in the reciprocal axes of the conventional cell.", "The remaining notes are on the crystal's structure and ground state.", "In our tests on oxides and fluorides of Cu or Ag that is beyond divalent, the gap in r²SCAN was typically 45 to 65% narrower than HSE06's, which may itself be too wide."], "caution": "Some of these results are doubtful; see the notes after them.", "values": {"refractive_index_at_long_wavelengths": 1.65, "electronic_permittivity": 2.73, "refractive_index_at_589_nm": 1.7, "refractive_index_at_589_nm_by_polarisation": {"along b": 1.42, "at 50° from a": 1.8, "at 31° from c": 1.83}, "birefringence_at_long_wavelengths": 0.367, "birefringence_at_589_nm": 0.409, "abbe_number": 20, "onset_of_direct_absorption_at_1_per_μm_eV": 3.57, "onset_above_band_gap_eV": 0.17, "onset_of_direct_absorption_at_10_per_μm_eV": 4.65, "direct_absorption_at_589_nm_per_μm": 0, "efficiency_of_an_ideal_solar_cell_0.5_μm_thick_by_direct_absorption_percent": 1.0}, "structure": {"cell": {"a": 5.276, "b": 4.951, "c": 10.578, "beta": 108.86}, "sites": [["Cu", "4e", 0.3718, 0.2399, 0.3153], ["Mg", "2a", 0, 0, 0], ["F", "4e", 0.0861, 0.1994, 0.1735], ["F", "4e", 0.1711, 0.2234, 0.4199], ["F", "4e", 0.3404, 0.7127, 0.5447], ["F", "4e", 0.4288, 0.7468, 0.288]], "relaxed_in": "r²SCAN", "starting_structure": "a guess, made by putting other elements into another crystal's structure, and relaxing or resizing it with learned potentials"}, "ground_state": {"method": "r²SCAN", "program": "dft", "energy_above_hull_meV_per_atom": 103, "magnetic_order": "none"}, "notes_on_the_results": {"notes": ["The shift to HSE06's gap, of 2.25 eV, is probably set by d or f levels. It would then be false for the other transitions, and this spectrum far from the real one.", "Every transition is moved up by 2.25 eV, which makes the least direct gap 3.47 eV, as in HSE06. The band gap in HSE06 is 3.40 eV, and without phonons nothing is absorbed between the two.", "The transition across r²SCAN's least direct gap, at a point near k = (0.49, 0.44, 0), is forbidden or nearly so: its Kane energy 2|p|²/m is under 0.01 eV. No transition at that point up to 3.0 eV higher has a mean Kane energy of 1 eV.", "Some polarisation reaches 1 per μm at 3.53 eV, and at 3.72 eV all of them do, a spread of 0.18 eV. The first polarisation lies along b and the last at 35° from c, 90° apart.", "Up to 10 eV, the mean ε₂, smoothed by 0.1 eV, has peaks of 2.8 at 5.4 eV and 6.8 at 7.1 eV.", "The shift exceeds the gap that it corrects, so the strength of the absorption near the edge is uncertain.", "If this gap lies between the filled and the empty d levels of Cu, HSE06 may overstate it, since in pyrite it sets such levels over 1 eV farther apart than GW does (Zhang and Jiang, 2021, Front. Chem. 9, 747972). The onsets would then be too high, and the index too low.", "In hindsight, the test on AgO probably shows no error of HSE06's.", "The remaining notes are on the crystal's structure and ground state.", "Learned potentials relaxed some other structures of this formula and put them higher, and DFT didn't calculate them, so one may still be lower."], "on_the_method": {"known_error": "In our test on pyrite, in which so large a shift was set by d levels, this method put the edge of absorption over 1 eV too high."}}, "run_times": {"this_property": ["HSE06 single point with band energies (22 atoms, 64 k-points, bands at 3 k-points): 26 s on 16 vCPUs (AMD EPYC).", "r²SCAN single point with independent-particle optics (22 atoms, 72 k-points, 36-point k-mesh for the optics, 164 bands, k·p interpolation between the k-points): 70 s on 4 vCPUs (AMD EPYC).", "r²SCAN single point with independent-particle optics (22 atoms, 72 k-points, 1 k-point for the optics, 28 empty bands): 19 s on 4 vCPUs (AMD EPYC).", "Together these used 13 vCPU-minutes."]}}